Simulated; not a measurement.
{"property": "how strain changes a hop's barrier", "host": "fcc Au", "formula": "Au", "defect": "an interstitial C", "symbol": "C_i", "method": "Plane-wave PAW DFT in our DFT code, in a supercell of 108 sites with 4×4×4 k-points, Methfessel–Paxton smearing of 0.2 eV and the defect's own symmetry, at 0 K and without vibrations, dispersion or spin–orbit coupling. The starts are the lowest form and the highest saddle of the lowest path for long-range travel that a search with elastic bands had found in r²SCAN, without strain and with an older build. PBEsol relaxed the atoms to 0.005 eV/Å without strain, and to 0.01 at each strain of the series. The saddle, to twice those forces, came from a minimum-mode search on 2×2×2 k-points that tested its curvature and order once but not its ends, and was mostly followed by relaxations across that mode and our own Newton steps along it. r²SCAN and RPBE each moved the atoms again, without strain. Each method has its own lattice and elastic constants, and its cutoff's middle is 390 eV in PBEsol, 450 eV in r²SCAN and 390 eV in RPBE. Each relaxed cell was searched for lower electronic states of that symmetry. A strained one starts from the unstrained structure and magnetic order, so another form may come lower under strain. Dipoles come from the stress less the perfect supercell's, averaged over the defect's own symmetry.", "known_error": "This kind missed its check against measurements. The main methods missed five measured migration volumes, all small and four of them in metals, by 93% of their mean size on average, and one in its sign. PBEsol came within 15% on average of ten activation volumes of diffusion in Cu, Ag, Au and Al, but those are mostly the vacancy's formation. Five interstitials' anisotropies at rest in bcc metals came within 4% on average, though four were measured only as one range. No compound or saddle's anisotropy was checked. The k-mesh suits the barrier and the migration volume, in which its error mostly cancels, but is coarse for each state's own relaxation volume and dipole. ", "definitions": "Strain and stress are positive in tension. The conventional cell's a lies along x and its b in the plane of x and y, and tensors are listed as xx, yy, zz, yz, xz and xy. The elastic dipole is minus the formation energy's slope in the strain, with the atoms' chemical potentials fixed. The relaxation volume is that energy's slope in the pressure, where 1 Å³ is 6.24 meV/GPa. It's the crystal's change of volume at a fixed number of sites. An atom's listed neighbours are only its nearest, and may leave out bonds that are over about a tenth longer. The barrier is the saddle's energy over the lowest form's, which needn't lie beside it, and leaves out the defect's formation. The migration dipole is the saddle's less the mean over the lowest form's orientations, and a positive migration volume means that pressure raises the barrier. Under biaxial strain the crystal is a film on the named plane with a free face, and under uniaxial stress a bar along the named direction with free sides, both by linear elasticity. Slopes are for the printed orientation under each equivalent plane or direction. The series takes at each sign the one that lowers the energy most, as if the defect could turn, and does so for the form and the saddle separately, so it gives the easiest copy of this hop, which needn't be enough for long-range travel. The barrier's slopes hold only while a strain splits the lowest form's orientations by less than kT.", "notes": [], "host_crystal": {"space_group": "Fm-3m", "a_b_c_Å": {"PBEsol": [4.083, 4.083, 4.083], "r²SCAN": [4.124, 4.124, 4.124], "RPBE": [4.198, 4.198, 4.198]}, "volume_per_atom_Å3": {"PBEsol": 17.01, "r²SCAN": 17.54, "RPBE": 18.5}, "bulk_modulus_GPa": {"PBEsol": 175, "r²SCAN": 154, "RPBE": 121}, "elastic_constants_in_PBEsol_GPa": {"C11": 193, "C12": 166, "C44": 34}}, "lowest_form": {"structure_in_PBEsol": {"point_group_within_0.04_Å": "-43m", "in_words": "One C lies between the sites, with 4 Au at 2.01 Å.", "nearest_atoms_Å": ["C 0.00 0.00 0.00", "Au -1.16 1.16 1.16", "Au -1.16 -1.16 -1.16", "Au 1.16 1.16 -1.16", "Au 1.16 -1.16 1.16"]}, "Bader_charges_and_volumes_in_PBEsol": "C -0.28 e and 7.9 Å³", "elastic_dipole_eV": {"PBEsol": [13.6, 13.6, 13.6, 0.0, 0.0, 0.0], "r²SCAN": [13.0, 13.0, 13.0, 0.0, 0.0, 0.0], "RPBE": [11.1, 11.1, 11.1, 0.0, 0.0, 0.0]}, "relaxation_volume_Å3": {"PBEsol": 12.5, "r²SCAN": 13.5, "RPBE": 14.8}}, "saddle": {"structure_in_PBEsol": {"point_group_within_0.04_Å": "3m", "in_words": "One C lies between the sites, with 3 Au at 2.00 Å and 1 Au at 2.60 Å. The host's other largest moves are Au by 0.32 Å, Au by 0.32 Å and Au by 0.32 Å.", "nearest_atoms_Å": ["C 0.00 0.00 0.00", "Au -0.63 0.63 1.80", "Au -0.63 -1.80 -0.63", "Au 1.80 0.63 -0.63", "Au 1.50 -1.50 1.50"]}, "Bader_charges_and_volumes_in_PBEsol": "C -0.34 e and 8.0 Å³", "elastic_dipole_eV": {"PBEsol": [13.0, 13.0, 13.0, 1.9, -1.9, 1.9], "r²SCAN": [12.3, 12.3, 12.3, 1.6, -1.6, 1.6], "RPBE": [10.5, 10.5, 10.5, 1.3, -1.3, 1.3]}, "relaxation_volume_Å3": {"PBEsol": 11.9, "r²SCAN": 12.8, "RPBE": 13.9}}, "hop": {"largest_moves_between_its_ends": "C by (-1.0, 1.0, -1.0) Å", "barrier_eV": {"PBEsol": 0.52, "r²SCAN": 0.54, "RPBE": 0.52}, "migration_dipole_eV": {"PBEsol": [-0.6, -0.6, -0.6, 1.9, -1.9, 1.9], "r²SCAN": [-0.7, -0.7, -0.7, 1.6, -1.6, 1.6], "RPBE": [-0.7, -0.7, -0.7, 1.3, -1.3, 1.3]}, "migration_volume_Å3": {"PBEsol": -0.6, "r²SCAN": -0.7, "RPBE": -0.9}, "slopes_of_the_barrier": {"meV_per_%_of_biaxial_strain": {"(1 1 1), (1 -1 -1), (1 1 -1)": {"PBEsol": 33, "r²SCAN": 30, "RPBE": 25}, "(1 -1 1)": {"PBEsol": -84, "r²SCAN": -76, "RPBE": -61}}, "meV_per_%_of_strain_under_uniaxial_stress": {"[1 0 0], [0 1 0], [0 0 1]": {"PBEsol": 0, "r²SCAN": 0, "RPBE": 1}}}, "classical_rates_with_an_assumed_prefactor_of_1e13_per_s": {"at_400_°C": {"log10_of_hops_per_s": {"PBEsol": 9.1, "r²SCAN": 8.9, "RPBE": 9.1}, "factor_at_1_GPa_of_pressure": {"PBEsol": 1.1, "r²SCAN": 1.1, "RPBE": 1.1}, "range_of_the_methods_in_decades": 0.2}}}, "agreement_of_the_methods": "Each of the defect's volumes and slopes has 3 methods. Of the 5 that aren't close to zero, they agree on every sign, and their range is a median 24% of the largest size. A repeat with PBEsol in VASP gave no value of the migration volume. Its run didn't finish.", "series_in_PBEsol": {"hydrostatic_pressure": {"volume_change_%": [-1.5, 0.0, 1.5], "pressure_GPa": [2.75, 0.0, -2.5], "lowest_form": {"mean_distance_from_C_to_its_4_nearest_Au_Å": [2.001, 2.008, 2.016]}, "saddle": {"mean_distance_from_C_to_its_3_nearest_Au_Å": [1.997, 2.005, 2.013]}, "barrier_eV": [0.514, 0.523, 0.532]}, "biaxial_strain_on_(1 1 1)_unless_another_is_named": {"strain_%": [-2.0, -1.0, 0.0, 1.0, 2.0], "stress_GPa": [-4.1, -1.83, 0.0, 1.45, 2.59], "volume_change_per_unit_strain": 0.62, "lowest_form": {"mean_distance_from_C_to_its_4_nearest_Au_Å": [2.004, 2.006, 2.008, 2.012, 2.015]}, "saddle": {"plane": ["(1 1 1)", "(1 1 1)", null, "(1 -1 1)", "(1 -1 1)"], "mean_distance_from_C_to_its_3_nearest_Au_Å": [2.012, 2.007, 2.005, 2.021, 2.036]}, "barrier_eV": [0.458, 0.493, 0.523, 0.454, 0.404]}, "uniaxial_stress_along_[1 0 0]_unless_another_is_named": {"strain_%": [-1.0, 0.0, 1.0], "stress_GPa": [-0.35, 0.0, 0.42], "volume_change_per_unit_strain": 0.07, "lowest_form": {"mean_distance_from_C_to_its_4_nearest_Au_Å": [2.008, 2.008, 2.009]}, "saddle": {"mean_distance_from_C_to_its_3_nearest_Au_Å": [2.005, 2.005, 2.006]}, "barrier_eV": [0.518, 0.523, 0.522]}}, "run_times": ["PBEsol relaxation and search for lower states of the perfect supercell, in our DFT code (108 atoms): 73 s on 32 vCPUs (AMD EPYC).", "PBEsol relaxation and search for lower states, in our DFT code, 2 runs (109 atoms): 98 to 157 s each on 32 vCPUs (AMD EPYC).", "PBEsol relaxations and searches for lower states under strain of the perfect supercell, in our DFT code, 4 runs (108 atoms): 229 to 465 s each on 32 vCPUs (AMD EPYC).", "PBEsol relaxations and searches for lower states under strain, in our DFT code, 3 runs (109 atoms): 384 to 2,123 s each on 32 vCPUs (AMD EPYC 9755, Intel Xeon).", "PBEsol saddle search, in our DFT code (109 atoms): 549 s on 32 vCPUs (AMD EPYC).", "PBEsol saddle search and search for lower states, in our DFT code (109 atoms): 559 s on 32 vCPUs (AMD EPYC 9755).", "PBEsol saddle searches and searches for lower states under strain, in our DFT code, 3 runs (109 atoms): 549 to 1,760 s each on 32 vCPUs (Intel Xeon).", "r²SCAN relaxation and search for lower states of the perfect supercell, in our DFT code (108 atoms): 88 s on 32 vCPUs (AMD EPYC).", "r²SCAN relaxation and search for lower states, in our DFT code (109 atoms): 144 s on 32 vCPUs (AMD EPYC).", "r²SCAN saddle search and search for lower states, in our DFT code (109 atoms): 398 s on 32 vCPUs (AMD EPYC).", "RPBE relaxation and search for lower states of the perfect supercell, in our DFT code (108 atoms): 39 s on 32 vCPUs (AMD EPYC).", "RPBE relaxation and search for lower states, in our DFT code (109 atoms): 95 s on 32 vCPUs (AMD EPYC).", "RPBE saddle search and search for lower states, in our DFT code (109 atoms): 229 s on 32 vCPUs (AMD EPYC)."]}